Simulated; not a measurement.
{"formula": "Y2GeO5", "space_group": "Pnma", "property": "electric field gradients and quadrupole couplings", "method": {"name": "r²SCAN", "program": "dft", "known_error": "In our tests on 74 crystals, 83 quadrupole couplings of various elements lay typically 10% from the measured ones, and within 25% four times in five, though small ones can be far off."}, "notes": ["The gradients are for atoms at rest. Vzz is the tensor's principal value of largest size. A coupling is the size of eQVzz/h, for the isotope's tabulated quadrupole moment Q (Stone, IAEA, INDC(NDS)-0833, 2021). A site's number counts its element's sites in the structure's order.", "The remaining notes are on the crystal's structure and ground state.", "The gap in r²SCAN is typically 20 to 30% too narrow, by our tests."], "caution": "Some of these results are doubtful; see the notes after them.", "structure": {"cell": {"a": 10.272, "b": 3.696, "c": 11.009}, "sites": [["Y", "4c", 0.107, 0.25, 0.2189], ["Y", "4c", 0.1365, 0.25, 0.5552], ["Ge", "4c", 0.1781, 0.25, 0.877], ["O", "4c", 0.0123, 0.25, 0.8437], ["O", "4c", 0.224, 0.25, 0.0352], ["O", "4c", 0.2609, 0.25, 0.7305], ["O", "4c", 0.2689, 0.25, 0.3794], ["O", "4c", 0.4918, 0.25, 0.1049]], "relaxed_in": "r²SCAN", "starting_structure": "a calculated one from the Alexandria database"}, "values": {"sites": {"Y1": {"Vzz_1e21_V_per_m2": 5.1, "asymmetry": 0.62}, "Y2": {"Vzz_1e21_V_per_m2": 5.63, "asymmetry": 0.21}, "Ge": {"Vzz_1e21_V_per_m2": 7.85, "asymmetry": 0.66, "isotope": "73Ge", "quadrupole_coupling_size_MHz": 37.2, "highest_NQR_line_MHz": 5.98}, "O1": {"Vzz_1e21_V_per_m2": 8.35, "asymmetry": 0.13, "Vzz_axis": "towards a neighbouring Ge", "isotope": "17O", "quadrupole_coupling_size_MHz": 5.17, "highest_NQR_line_MHz": 1.55}, "O2": {"Vzz_1e21_V_per_m2": 7.99, "asymmetry": 0.6, "Vzz_axis": "towards a neighbouring Ge", "isotope": "17O", "quadrupole_coupling_size_MHz": 4.95, "highest_NQR_line_MHz": 1.4}, "O3": {"Vzz_1e21_V_per_m2": 6.74, "asymmetry": 0.64, "Vzz_axis": "towards a neighbouring Ge", "isotope": "17O", "quadrupole_coupling_size_MHz": 4.17, "highest_NQR_line_MHz": 1.17}, "O4": {"Vzz_1e21_V_per_m2": 8.5, "asymmetry": 0.83, "Vzz_axis": "along b", "isotope": "17O", "quadrupole_coupling_size_MHz": 5.26, "highest_NQR_line_MHz": 1.43}, "O5": {"Vzz_1e21_V_per_m2": 1.34, "asymmetry": 0.43, "Vzz_axis": "along b", "isotope": "17O", "quadrupole_coupling_size_MHz": 0.83, "highest_NQR_line_MHz": 0.241}}}, "ground_state": {"method": "r²SCAN", "program": "dft", "energy_above_hull_meV_per_atom": 0, "magnetic_order": "none"}, "notes_on_the_results": {"notes": ["By Löwdin's projections, O1's p orbital along the axis of Vzz holds 1.55 electrons, and the two across it 1.76 each on average; O2's p orbital along the axis of Vzz holds 1.55 electrons, and the two across it 1.75 each on average; O4's p orbital along the axis of Vzz holds 1.55 electrons, and the two across it 1.76 each on average. These counts move charge from anions to cations, so they compare only between sites with like neighbours, and to about 0.03 electron. In our tests such counts followed large changes of a gradient, but not always those of about 10%.", "Where the asymmetry is near 1, Vzz's sign and axis say little."]}, "run_times": {"this_property": ["r²SCAN single point with electric field gradients (32 atoms, 96 k-points): 12 s on 16 vCPUs (AMD EPYC).", "r²SCAN single point (32 atoms, 96 k-points): 22 s on 16 vCPUs (AMD EPYC).", "Together these used 9.1 vCPU-minutes."]}}